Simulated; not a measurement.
{"formula": "ZrPd6Al", "space_group": "P4/mmm", "property": "relaxed structure and formation energy", "method": {"name": "r²SCAN", "program": "dft", "known_error": "On alloys and other crystals with few anions or none in our tests, it missed measured formation enthalpies by 0.05 eV per atom and volumes by 1.5% on average. Its competing phases and elements may have used any of our builds. Put on one zero, their energies agreed within 0.13 meV per atom in nine of ten, but about one magnetic run in fifty ended in another state."}, "notes": ["A learned potential took the relaxation's first steps, and DFT finished it. No distortion of lower symmetry was looked for, except any that an order of spins or orbitals brings, so the crystal may be unstable against one.", "The hull is built from a list of measured and predicted phases of these elements, in the same method. Most of those were relaxed by a learned potential and then loosely by DFT, which in a few left the potential's cell as it was.", "In our tests the cohesive energies of 22 transition metals missed by 0.4 eV per atom on average, and a compound carries its elements' errors in proportion.", "The states at the Fermi level are averaged over about 0.1 eV.", "A label such as Pd1 counts that element's sites, in the structure's order.", "The formation energy is relative to ω-Zr (lower in r²SCAN than its usual form), fcc Pd (ferromagnetic in r²SCAN, unlike the real metal; the moments lower that metal by about 10 meV per Pd atom) and fcc Al.", "Our list of phases has no other structure of this formula, so none was compared."], "structure": {"cell": {"a": 3.963, "c": 7.77}, "sites": [["Zr", "1a", 0, 0, 0], ["Pd", "1c", 0.5, 0.5, 0], ["Pd", "1d", 0.5, 0.5, 0.5], ["Pd", "4i", 0, 0.5, 0.258], ["Al", "1b", 0, 0, 0.5]], "relaxed_in": "r²SCAN", "before_relaxation": {"source": "a calculated one from the Alexandria database", "space_group": "P4/mmm", "cell": {"a": 3.999, "c": 7.848}, "sites": [["Zr", "1a", 0, 0, 0], ["Pd", "1c", 0.5, 0.5, 0], ["Pd", "1d", 0.5, 0.5, 0.5], ["Pd", "4i", 0, 0.5, 0.258], ["Al", "1b", 0, 0, 0.5]]}}, "values": {"formation_energy_eV_per_atom": -0.757, "energy_above_hull_meV_per_atom": 0, "cohesive_energy_eV_per_atom": 4.99, "band_gap_eV": 0.0, "states_at_fermi_level_per_eV_per_atom": 0.28, "unenhanced_sommerfeld_coefficient_mJ_per_K2_per_mol_of_atoms": 0.66, "density_g_per_cm3": 10.3, "volume_Å3_per_atom": 15.25, "magnetic_order": "none", "dimensions_of_bonding": 3, "is_polar": false, "nearest_neighbours_Å": {"Pd–Al": 2.73, "Pd–Pd": 2.73, "Zr–Pd": 2.8}, "neighbours": {"Zr": "12 Pd (4 at 2.80 and 8 at 2.82 Å) [cuboctahedron]", "Pd1": "4 Zr at 2.80 Å and 8 Pd at 2.82 Å [cuboctahedron]", "Pd2": "8 Pd at 2.73 Å and 4 Al at 2.80 Å [cuboctahedron]", "Pd3": "8 Pd (2 at 2.73, 4 at 2.80 and 2 at 2.82 Å), 2 Al at 2.73 Å and 2 Zr at 2.82 Å [cuboctahedron]", "Al": "12 Pd (8 at 2.73 and 4 at 2.80 Å) [cuboctahedron]"}, "shortest_distances_of_other_pairs_Å": {"Zr–Al": 3.88, "Zr–Zr": 3.96, "Al–Al": 3.96}, "lowest_mixture_of_other_formulas": [{"formula": "Zr2Pd9Al", "space_group": "P4/mmm", "share_of_atoms": 0.5, "formation_energy_eV_per_atom": -0.788, "structure_is_from": "Alexandria"}, {"formula": "Pd2Al", "space_group": "Pnma", "share_of_atoms": 0.25, "formation_energy_eV_per_atom": -0.828, "structure_is_from": "the Materials Project"}, {"formula": "ZrPd5", "space_group": "Cmmm", "share_of_atoms": 0.25, "formation_energy_eV_per_atom": -0.617, "structure_is_by_analogy": true}], "energy_above_that_mixture_meV_per_atom": -1}, "notes_on_the_results": {"notes": ["The relaxed crystal is itself among the listed phases, one from Alexandria.", "No lower state came from starting with parallel spins."]}, "run_times": {"relaxation_and_ground_state": ["The learned potential PET-MAD, first guess at the structure, which DFT may not use (8 atoms): 12 s on 4 vCPUs (AMD EPYC).", "r²SCAN single point, 5 runs (8 atoms): from 6 s (294 k-points, light settings) to 12 s (294 k-points, spin-polarised, light settings) on 4 vCPUs (AMD EPYC), summing to 46 s.", "r²SCAN relaxation (8 atoms, 294 k-points, 6 steps): 14 s on 4 vCPUs (AMD EPYC).", "r²SCAN single point with band energies (8 atoms, 384 k-points, bands at 186 k-points): 17 s on 4 vCPUs (AMD EPYC).", "Together these used 5.9 vCPU-minutes."]}}